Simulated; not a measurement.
{"formula": "ZrCrPt14", "space_group": "P4/mmm", "property": "magnetic ground state among collinear orders", "method": {"name": "r²SCAN", "program": "dft", "known_error": "On metals of V to Ni other than oxides and halides in our tests, it told rightly whether a magnet has a net moment or is an antiferromagnet in 82 of 96, made strong magnets' net moments 14% too large on average, and gave moments to 13 of 22 that have no magnetic order. Its competing phases and elements may have used any of our builds. Put on one zero, their energies agreed within 0.13 meV per atom in nine of ten, but about one magnetic run in fifty ended in another state."}, "notes": ["The moments are spins alone, and a site's is that within a sphere whose radius is about 0.4 of its atom's shortest bond.", "A label such as Pt4 counts that element's sites, in the structure's order.", "The values with spin–orbit coupling rest on a further run, with no atom moved and the spins started along c. All the others leave it out.", "r²SCAN puts the magnetic metals Cr, Fe and Co too low in energy beside many of their compounds, so one that has been made can seem unstable, most of all where that element is among its competing phases.", "Plain r²SCAN's moments in the antiferromagnetic metals that we tested were about right where the measured ones are large, but 1 to 2 μB too high where those are about 2 μB or less. Plain r²SCAN also gives moments, small or large, to many metals that have no magnetic order."], "caution": "Some of these results are doubtful; see the notes after them.", "structure": {"cell": {"a": 5.569, "c": 7.97}, "sites": [["Zr", "1a", 0, 0, 0], ["Cr", "1c", 0.5, 0.5, 0], ["Pt", "1b", 0, 0, 0.5], ["Pt", "1d", 0.5, 0.5, 0.5], ["Pt", "2e", 0, 0.5, 0.5], ["Pt", "2f", 0, 0.5, 0], ["Pt", "8r", 0.2522, 0.2522, 0.2459]], "relaxed_in": "r²SCAN", "starting_structure": "a calculated one from the Alexandria database"}, "values": {"magnetic_order": "antiferromagnetic", "kind_of_order_is_decided_in_this_method": true, "net_moment_μB_per_formula_unit": 0.0, "site_moments_μB": {"Cr": [3.07, -3.07], "Pt4": [0.09, -0.09]}, "with_spin_orbit": {"sizes_of_spin_moments_μB": {"Cr": 3.1}}, "without_it_on_the_same_k_points": {"sizes_of_spin_moments_μB": {"Cr": 3.08}}, "list_of_orders": [{"order": "the ground state's order (spins opposed in none of the Cr–Cr pairs at 5.57 Å and all at 7.97 Å)", "energy_meV_per_magnetic_atom": -9.8}, {"order": "spins opposed in half of the Cr–Cr pairs at 5.57 Å and none at 7.97 Å", "energy_meV_per_magnetic_atom": -4.7}, {"order": "parallel spins", "energy_meV_per_magnetic_atom": 0}, {"order": "spins opposed in half of the Cr–Cr pairs at 5.57 Å and all at 7.97 Å", "energy_meV_per_magnetic_atom": 1.1}, {"order": "spins opposed in all of the Cr–Cr pairs at 5.57 Å and none at 7.97 Å", "energy_meV_per_magnetic_atom": 3.9}]}, "ground_state": {"method": "r²SCAN", "program": "dft", "energy_above_hull_meV_per_atom": 34}, "notes_on_the_results": {"notes": ["By their coarse meshes of k-points, the list's energies can be several meV off.", "Spins are parallel out to 7.88 Å, and opposed in all of the Cr–Cr pairs at 7.97 Å and in all at 9.72 Å. The spins form alternating (001) layers, 8.0 Å apart.", "This is the lowest state found from six collinear starts. The list's distances and energies, per Cr, are from rougher runs with fewer k-points, on the structure relaxed from parallel spins. With the full k-points, and relaxed only where that promised a gain, this state lies 15.8 meV per Cr below parallel spins. Relaxing this order promised next to no gain, so its structure is the one to which the parallel start relaxed. The list leaves out further states, from +9.8 up."]}}